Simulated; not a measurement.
{"property": "hyperfine couplings of a paramagnetic defect, as ESR and ENDOR would see them", "host": "wurtzite AlN", "formula": "AlN", "defect": "Zn on a site of Al", "symbol": "Zn_Al", "charge": 1, "spin_S": "1", "method": "Every coupling is calculated by DFT, and not measured, in the plane-wave PAW program VASP 6.6.1 (a patched build), with the tensors as in Szász, Hornos, Marsman and Gali (Phys. Rev. B 88, 075202). Each is under its method's name: the screened hybrid HSE06; DD-PBE0, an unscreened hybrid with a share of 1/ε∞ = 0.236 of exact exchange (with ε∞ from r²SCAN in our DFT code); the meta-GGA r²SCAN; or the GGA PBEsol. With less exact exchange a trapped carrier tends to spread further. The cell has 160 sites, on r²SCAN's lattice from our DFT code, with the Γ point alone, a cutoff of 400 eV and the PAW files Al_GW, N and Zn_GW. The starting structure and the spin came from an earlier search over sites, shapes and spins, in r²SCAN and HSE06 in our DFT code. HSE06 relaxed it at that spin, aiming at forces under 0.05 eV/Å. Each method was then made self-consistent at that one structure and spin, from HSE06's orbitals. To show the one k-point's error, which is probably smaller in the hybrids, PBEsol was also run on a 2×2×2 Monkhorst–Pack mesh. The contact term includes VASP's perturbative term for the core's polarisation at N, which VASP finds with a GGA's potential in every method. It leaves out the frozen core's polarisation at Al and Zn. No zero-field splitting is given, since this method can't give one for spins on heavier atoms or on separate anions. The calculation is scalar-relativistic, with no spin–orbit coupling, and so has no g shift and no orbital term. It has no vibrations either. Nuclear spins, moments and abundances are from EasySpin's table, after Stone (IAEA INDC(NDS)-0658 and 0650). For Zn the quadrupole moment is from Stone's later table (INDC(NDS)-0833).", "lab_check": "For nuclei other than transition-metal guests' own, the method passed its check against 73 measured couplings of 45 centres: HSE06's median error in a coupling's size was 7%, with 65 within 30%. DD-PBE0's was 7%, r²SCAN's 10% and PBEsol's 19%. HSE06's median error in 16 measured quadrupole couplings' sizes was 8%, and 58 of 71 centres had the point group of their source's model. Signs weren't checked, and many of the measured values were read from abstracts or from others' tables. Another 8 measured centres have no finished calculation.", "known_error": "In tests in HSE06 on a few centres, the largest coupling of the atom with the most spin changed by up to 7% in a cell twice as large (5 centres, in SiC, AlN, Si₃N₄ and HfO₂), by up to 3% with a higher cutoff and finer grids (9 centres), and by under 1% when relaxed further (10). In the first two of those tests, weaker couplings changed by up to 11% and 6%. All of those were at the Γ point. For five more centres in smaller cells of InGaZnO₄, In₂O₃ and ZnO, three of them at a mean-value point, the higher cutoff and finer grids changed none by over 4%. In narrower gaps the spin reaches further, and the errors are larger: for Se⁺ in Si, in PBEsol, 512 sites on a mesh changed the nearest Si's coupling by about 20%, and a weaker one by over a factor of two. Each PAW file was tested on a few small radicals or free ions, against all-electron X2C in PySCF in the same functional, with the coupling's operator by our own code. Each isotope below has VASP's error in a for the worst test with s-like spin, and for the worst with pure p or d spin, whose a comes from polarisation alone, where there was such a test. Those errors are percentages of the all-electron HSE06 value, and a positive one lies on the side away from zero. With p or d spin, much of r²SCAN's and PBEsol's difference from HSE06 in a is this error in the core's treatment, so b and the atoms' spins compare the functionals more fairly. The field gradients weren't tested in that way. Quadrupole couplings of B, Zn, Ga, Ge and In may be somewhat off. Searching 61 defects again, with three times the random moves, found a lower state at 7 of their 183 stable charges (4%).", "definitions": "Couplings are for H = S·A·I, with the state's whole spin S, and include the sign of the isotope's magnetic moment. The isotropic part a is the contact term. The axial part b is half of the dipolar principal value of largest size, so an axial tensor has a + 2b along its axis and a − b across it. At g = 2, 28.0 MHz splits a line by 1 mT. Vzz is the electric field gradient's principal value of largest size, and η is |Vxx − Vyy|/|Vzz|. In the methods other than HSE06, b and Vzz are from the principal values whose axes lie nearest to HSE06's. An atom's spin is the net spin, in electrons, of all the space that is nearer to it than to any other atom, so a vacancy's is shared among its neighbours. The parts by angular momentum are those within its PAW sphere, which misses much of a diffuse orbital and can take in some of a neighbour's. Places are in Å from the defect's middle. They and the axes are in the Cartesian frame of the primitive cell below. A small v is a vacancy.", "notes": ["The a of Zn is rough here, as it leaves out the core's polarisation. VASP's term for that is 13% of it in PBEsol.", "The quadrupole coupling of Al may be somewhat too small, through its PAW file."], "structure_in_HSE06": {"in_words": "One Zn lies on a 4-fold site of Al, with 4 N at 1.92 to 2.15 Å.", "atoms_as_element_x_y_z_spin": ["Zn 0.00 0.00 0.00 0.10", "N -0.12 1.84 -0.50 0.18", "N 1.54 -1.04 -0.50 0.18", "N -1.77 -1.03 -0.53 0.56", "N -0.10 -0.06 2.15 0.57"]}, "spin_on_all_atoms_by_element": {"HSE06": {"Al": 0.0, "N": 1.9, "Zn": 0.1}, "DD-PBE0": {"Al": 0.0, "N": 1.9, "Zn": 0.1}, "r²SCAN": {"Al": 0.01, "N": 1.88, "Zn": 0.11}, "PBEsol": {"Al": 0.05, "N": 1.83, "Zn": 0.12}, "PBEsol on the mesh": {"Al": 0.06, "N": 1.82, "Zn": 0.12}}, "isotopes": {"⁶⁷Zn": {"I": "5/2", "γ/2π_MHz/T": 2.669, "Q_barn": 0.122, "natural_abundance_percent": 4.1, "tests_on_radicals": {"with s-like spin": {"all_electron_a_in_HSE06_MHz": 577, "VASP's_error_percent": {"HSE06": -2, "r²SCAN": -1, "PBEsol": 0}}, "VASP's_error_in_b_in_HSE06_percent": 3}}, "¹⁴N": {"I": "1", "γ/2π_MHz/T": 3.078, "Q_barn": 0.02044, "natural_abundance_percent": 99.632, "tests_on_radicals": {"with s-like spin": {"all_electron_a_in_HSE06_MHz": 127, "VASP's_error_percent": {"HSE06": 2, "r²SCAN": 13, "PBEsol": 5}}, "with pure p spin": {"all_electron_a_in_HSE06_MHz": 26.2, "VASP's_error_percent": {"HSE06": 6, "r²SCAN": 67, "PBEsol": 22}}, "VASP's_error_in_b_in_HSE06_percent": 3}}, "²⁷Al": {"I": "5/2", "γ/2π_MHz/T": 11.103, "Q_barn": 0.1466, "natural_abundance_percent": 100.0, "tests_on_radicals": {"with s-like spin": {"all_electron_a_in_HSE06_MHz": 640, "VASP's_error_percent": {"HSE06": -1, "r²SCAN": -5, "PBEsol": 0}}, "with pure p spin": {"all_electron_a_in_HSE06_MHz": -118, "VASP's_error_percent": {"HSE06": 4, "r²SCAN": 11, "PBEsol": -4}}, "VASP's_error_in_b_in_HSE06_percent": 0}}}, "about_the_shells": "No symmetry was imposed on the runs. The approximate point group has those of the crystal's operations that keep the nearby atoms within 0.07 Å (0.2 Å in a flexible network, if its bonds match), and the main spins and their couplings within 15%, in HSE06 or on a mesh if one was run. Spins and tensors are averaged over it, since the supercell and its k-point often have less symmetry than the defect. Where they split like nuclei by more than that, the group found is too low. A shell is the nuclei of one element that lie about as far from the defect's middle and whose principal values match within about 5% of the largest, by symmetry or by chance. Its values are their mean, and its place, neighbours and axis are those of one of them. Only the defect's own atoms, those with the most spin and the most strongly coupled are given, and none that lies nearly as close to the defect's image in the next cell. The values are for one frozen structure, whose spin can be gathered on fewer atoms than ESR finds. A real centre that hops or tunnels between like distortions shows their average, and one on another of the host's sites may differ.", "approximate_point_group": "Cs", "shells": [{"nucleus": "⁶⁷Zn", "count": 1, "role": "the defect's own", "place_Å": "0.00 0.00 0.00", "from_the_nearest_atom_with_the_most_spin_Å": 2.12, "neighbours": "4 N at 1.92 to 2.15 Å", "spin_on_each_atom": {"HSE06": 0.101, "DD-PBE0": 0.102, "r²SCAN": 0.113, "PBEsol": 0.116, "PBEsol on the mesh": 0.122}, "spin_in_its_sphere_in_HSE06": {"s": -0.03, "p": 0.05, "d": 0.091}, "isotropic_a_MHz": {"HSE06": -68.8, "DD-PBE0": -68.2, "r²SCAN": -50.9, "PBEsol": -21.5, "PBEsol on the mesh": -22.4}, "axial_b_MHz": {"HSE06": -2.17, "DD-PBE0": -2.16, "r²SCAN": -1.67, "PBEsol": -1.32, "PBEsol on the mesh": -1.4}, "principal_values_in_HSE06_MHz": [-73.2, -67.6, -65.8], "axis_of_b_in_HSE06": "-0.50 0.87 0.00", "quadrupole_coupling_eQVzz/h_MHz": {"HSE06": -35.7, "DD-PBE0": -35.7, "r²SCAN": -32.0, "PBEsol": -28.7, "PBEsol on the mesh": -29.3}, "η_in_HSE06": 0.55}, {"nucleus": "¹⁴N", "count": 2, "role": "the one with the most spin in HSE06", "place_Å": "-0.10 -0.06 2.15", "neighbours": "3 Al at 1.91 Å and 1 Zn at 2.15 Å", "spin_on_each_atom": {"HSE06": 0.569, "DD-PBE0": 0.566, "r²SCAN": 0.483, "PBEsol": 0.384, "PBEsol on the mesh": 0.4}, "spin_in_its_sphere_in_HSE06": {"s": 0.013, "p": 0.382}, "isotropic_a_MHz": {"HSE06": 7.37, "DD-PBE0": 7.02, "r²SCAN": 14.0, "PBEsol": 4.55, "PBEsol on the mesh": 4.83}, "core's_part_of_a_in_HSE06_MHz": -13.8, "axial_b_MHz": {"HSE06": 13.3, "DD-PBE0": 13.2, "r²SCAN": 11.2, "PBEsol": 8.06, "PBEsol on the mesh": 8.64}, "principal_values_in_HSE06_MHz": [33.9, -6.48, -5.34], "axis_of_b_in_HSE06": "0.00 0.00 1.00", "quadrupole_coupling_eQVzz/h_MHz": {"HSE06": 5.14, "DD-PBE0": 5.13, "r²SCAN": 4.33, "PBEsol": 3.31, "PBEsol on the mesh": 3.53}, "η_in_HSE06": 0.05}, {"nucleus": "²⁷Al", "count": 2, "place_Å": "-1.64 -2.82 0.13", "from_the_nearest_atom_with_the_most_spin_Å": 1.9, "neighbours": "4 N at 1.87 to 1.90 Å", "spin_on_each_atom": {"HSE06": -0.002, "DD-PBE0": -0.002, "r²SCAN": -0.002, "PBEsol": 0.002, "PBEsol on the mesh": 0.002}, "spin_in_its_sphere_in_HSE06": {"s": -0.003, "p": -0.004, "d": 0.004}, "isotropic_a_MHz": {"HSE06": -12.6, "DD-PBE0": -12.5, "r²SCAN": -11.4, "PBEsol": -8.6, "PBEsol on the mesh": -7.76}, "axial_b_MHz": {"HSE06": 0.61, "DD-PBE0": 0.61, "r²SCAN": 0.46, "PBEsol": 0.41, "PBEsol on the mesh": 0.38}, "principal_values_in_HSE06_MHz": [-13.4, -13.1, -11.4], "axis_of_b_in_HSE06": "0.06 0.97 -0.24", "quadrupole_coupling_eQVzz/h_MHz": {"HSE06": 3.92, "DD-PBE0": 3.91, "r²SCAN": 3.22, "PBEsol": 2.75, "PBEsol on the mesh": 2.74}, "η_in_HSE06": 0.75}, {"nucleus": "²⁷Al", "count": 3, "place_Å": "-0.10 1.79 2.60", "from_the_nearest_atom_with_the_most_spin_Å": 1.91, "neighbours": "4 N at 1.87 to 1.91 Å", "spin_on_each_atom": {"HSE06": -0.002, "DD-PBE0": -0.002, "r²SCAN": -0.002, "PBEsol": 0.002, "PBEsol on the mesh": 0.001}, "spin_in_its_sphere_in_HSE06": {"s": -0.003, "p": -0.003, "d": 0.003}, "isotropic_a_MHz": {"HSE06": -11.6, "DD-PBE0": -11.4, "r²SCAN": -10.1, "PBEsol": -7.24, "PBEsol on the mesh": -7.63}, "axial_b_MHz": {"HSE06": 0.6, "DD-PBE0": 0.6, "r²SCAN": 0.48, "PBEsol": 0.49, "PBEsol on the mesh": 0.53}, "principal_values_in_HSE06_MHz": [-12.2, -12.1, -10.4], "axis_of_b_in_HSE06": "0.00 0.95 0.32", "quadrupole_coupling_eQVzz/h_MHz": {"HSE06": 4.77, "DD-PBE0": 4.76, "r²SCAN": 4.16, "PBEsol": 3.83, "PBEsol on the mesh": 3.96}, "η_in_HSE06": 0.44}, {"nucleus": "²⁷Al", "count": 1, "place_Å": "-1.65 -0.97 -2.46", "from_the_nearest_atom_with_the_most_spin_Å": 1.93, "neighbours": "4 N at 1.87 to 1.93 Å", "spin_on_each_atom": {"HSE06": 0.0, "DD-PBE0": 0.0, "r²SCAN": 0.0, "PBEsol": 0.004, "PBEsol on the mesh": 0.004}, "spin_in_its_sphere_in_HSE06": {"s": -0.002, "p": -0.002, "d": 0.004}, "isotropic_a_MHz": {"HSE06": -10.1, "DD-PBE0": -9.95, "r²SCAN": -9.31, "PBEsol": -6.86, "PBEsol on the mesh": -6.47}, "axial_b_MHz": {"HSE06": 0.73, "DD-PBE0": 0.73, "r²SCAN": 0.65, "PBEsol": 0.66, "PBEsol on the mesh": 0.7}, "principal_values_in_HSE06_MHz": [-10.8, -10.8, -8.6], "axis_of_b_in_HSE06": "-0.02 -0.01 1.00", "quadrupole_coupling_eQVzz/h_MHz": {"HSE06": 6.89, "DD-PBE0": 6.87, "r²SCAN": 6.13, "PBEsol": 5.57, "PBEsol on the mesh": 5.59}, "η_in_HSE06": 0.01}, {"nucleus": "¹⁴N", "count": 2, "place_Å": "-0.12 1.84 -0.50", "from_the_nearest_atom_with_the_most_spin_Å": 3.27, "neighbours": "3 Al at 1.86 to 1.91 Å and 1 Zn at 1.92 Å", "spin_on_each_atom": {"HSE06": 0.175, "DD-PBE0": 0.176, "r²SCAN": 0.172, "PBEsol": 0.16, "PBEsol on the mesh": 0.162}, "spin_in_its_sphere_in_HSE06": {"s": 0.004, "p": 0.126}, "isotropic_a_MHz": {"HSE06": 2.25, "DD-PBE0": 2.13, "r²SCAN": 4.26, "PBEsol": 1.39, "PBEsol on the mesh": 1.48}, "core's_part_of_a_in_HSE06_MHz": -4.63, "axial_b_MHz": {"HSE06": 3.78, "DD-PBE0": 3.77, "r²SCAN": 3.43, "PBEsol": 2.75, "PBEsol on the mesh": 2.86}, "principal_values_in_HSE06_MHz": [9.8, -2.44, -0.61], "axis_of_b_in_HSE06": "0.43 0.76 -0.49", "quadrupole_coupling_eQVzz/h_MHz": {"HSE06": 1.76, "DD-PBE0": 1.77, "r²SCAN": 1.57, "PBEsol": 1.3, "PBEsol on the mesh": 1.37}, "η_in_HSE06": 0.19}, {"nucleus": "²⁷Al", "count": 2, "place_Å": "1.47 2.65 0.11", "from_the_nearest_atom_with_the_most_spin_Å": 3.74, "neighbours": "4 N at 1.88 to 1.89 Å", "spin_on_each_atom": {"HSE06": 0.003, "DD-PBE0": 0.003, "r²SCAN": 0.004, "PBEsol": 0.006, "PBEsol on the mesh": 0.006}, "spin_in_its_sphere_in_HSE06": {"p": 0.002, "d": 0.003}, "isotropic_a_MHz": {"HSE06": -4.44, "DD-PBE0": -4.32, "r²SCAN": -3.91, "PBEsol": -3.04, "PBEsol on the mesh": -1.18}, "axial_b_MHz": {"HSE06": 0.79, "DD-PBE0": 0.8, "r²SCAN": 0.82, "PBEsol": 0.87, "PBEsol on the mesh": 0.82}, "principal_values_in_HSE06_MHz": [-5.3, -5.17, -2.86], "axis_of_b_in_HSE06": "0.78 0.58 0.23", "quadrupole_coupling_eQVzz/h_MHz": {"HSE06": -2.0, "DD-PBE0": -2.0, "r²SCAN": -1.88, "PBEsol": -1.8, "PBEsol on the mesh": -1.79}, "η_in_HSE06": 0.58}, {"nucleus": "¹⁴N", "count": 3, "place_Å": "-4.75 -0.96 -0.49", "from_the_nearest_atom_with_the_most_spin_Å": 2.98, "neighbours": "4 Al at 1.88 to 1.91 Å", "spin_on_each_atom": {"HSE06": 0.048, "DD-PBE0": 0.048, "r²SCAN": 0.051, "PBEsol": 0.052, "PBEsol on the mesh": 0.048}, "spin_in_its_sphere_in_HSE06": {"s": 0.001, "p": 0.036}, "isotropic_a_MHz": {"HSE06": 0.96, "DD-PBE0": 0.93, "r²SCAN": 1.52, "PBEsol": 0.58, "PBEsol on the mesh": 0.6}, "core's_part_of_a_in_HSE06_MHz": -1.32, "axial_b_MHz": {"HSE06": 1.37, "DD-PBE0": 1.38, "r²SCAN": 1.42, "PBEsol": 1.32, "PBEsol on the mesh": 1.21}, "principal_values_in_HSE06_MHz": [3.71, -0.42, -0.4], "axis_of_b_in_HSE06": "1.00 0.05 0.02", "quadrupole_coupling_eQVzz/h_MHz": {"HSE06": 0.36, "DD-PBE0": 0.36, "r²SCAN": 0.35, "PBEsol": 0.31, "PBEsol on the mesh": 0.27}, "η_in_HSE06": 0.16}], "agreement_between_methods": {"about": "Each is against HSE06. The overlap is 1 − Σ|s − s′|/Σ(|s| + |s′|) over all atoms, and is 1 where their spins are the same. The counts and the mean are over the shells above that have a principal value of 5 MHz or more in HSE06, and the mean is of the changes' sizes, in the principal value whose axis lies nearest to that of HSE06's largest. DD-PBE0 has nearly HSE06's share of exact exchange in this host, so their agreement is little test.", "DD-PBE0": {"overlap_of_the_atoms'_spins": 1.0, "shells_with_the_same_sign_of_a": "7 of 7", "same_strongest_shell": true, "mean_change_in_the_largest_principal_value_percent": 1}, "r²SCAN": {"overlap_of_the_atoms'_spins": 0.91, "shells_with_the_same_sign_of_a": "7 of 7", "same_strongest_shell": true, "mean_change_in_the_largest_principal_value_percent": 12}, "PBEsol": {"overlap_of_the_atoms'_spins": 0.8, "shells_with_the_same_sign_of_a": "7 of 7", "same_strongest_shell": true, "mean_change_in_the_largest_principal_value_percent": 37}}, "host_crystal": {"space_group": "P6_3mc", "primitive_cell_Å": ["3.1071 0.0000 0.0000", "-1.5536 2.6908 0.0000", "0.0000 0.0000 4.9789"], "supercell_matrix": [[-4, 0, 0], [1, -2, 2], [2, 5, 0]], "nearest_image_Å": 12.4}, "run_times": ["a rough start in PBEsol or PBEsol+U, an HSE06 relaxation, and the couplings in HSE06 and then in the three other methods, and in PBEsol on a mesh, in VASP (160 atoms): 3,865 s on 16 vCPUs (AMD EPYC)."]}